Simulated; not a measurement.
{"formula": "Ba5Si3F", "space_group": "I4/mcm", "property": "electric field gradients and quadrupole couplings", "method": {"name": "r²SCAN", "program": "dft", "known_error": "In our tests on 74 crystals, 83 quadrupole couplings of various elements lay typically 10% from the measured ones, and within 25% four times in five, though small ones can be far off."}, "notes": ["The gradients are for atoms at rest. Vzz is the tensor's principal value of largest size. A coupling is the size of eQVzz/h, for the isotope's tabulated quadrupole moment Q (Stone, IAEA, INDC(NDS)-0833, 2021). A site's number counts its element's sites in the structure's order."], "values": {"sites": {"Ba1": {"Vzz_1e21_V_per_m2": 7.63, "asymmetry": 0.0, "Vzz_axis": "along c", "isotope": "137Ba", "quadrupole_coupling_size_MHz": 43.5, "highest_NQR_line_MHz": 21.8}, "Ba2": {"Vzz_1e21_V_per_m2": 3.1, "asymmetry": 0.48, "Vzz_axis": "at 80° to its shortest bond (to F)", "isotope": "137Ba", "quadrupole_coupling_size_MHz": 17.7, "highest_NQR_line_MHz": 9.17}, "Si1": {"Vzz_1e21_V_per_m2": 1.76, "asymmetry": 0.0}, "Si2": {"Vzz_1e21_V_per_m2": -2.42, "asymmetry": 0.44}, "F": {"Vzz_1e21_V_per_m2": 0.26, "asymmetry": 0.0}}}, "structure": {"cell": {"a": 8.478, "c": 16.565}, "sites": [["Ba", "4c", 0, 0, 0], ["Ba", "16l", 0.1719, 0.6719, 0.1498], ["Si", "4a", 0, 0, 0.25], ["Si", "8h", 0.4004, 0.9004, 0], ["F", "4b", 0, 0.5, 0.25]], "relaxed_in": "r²SCAN", "starting_structure": "a guess, made by putting other elements into a known structure and scaling its cell"}, "ground_state": {"method": "r²SCAN", "program": "dft", "energy_above_hull_meV_per_atom": 19, "magnetic_order": "none"}, "notes_on_the_results": {"notes": ["At Si1, Si2 and F, a coarser mesh of k-points may change the gradient by up to a quarter, or by 0.04 × 10²¹ V/m² where it is small."]}, "run_times": {"this_property": ["r²SCAN single point with electric field gradients, 2 runs (18 atoms): 7 s (392 k-points) and 8 s (147 k-points) on 16 vCPUs (AMD EPYC)."]}}